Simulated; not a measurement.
{"formula": "Rh2Al5", "space_group": "P6_3/mmc", "property": "dilute substitutional solute", "of": {"solute": "Mn"}, "method": {"name": "r²SCAN supercell, relaxed in a fixed cell and corrected for its strain", "program": "dft", "known_error": "In pure non-magnetic metals, plain r²SCAN missed 22 measured heats of solution by 0.13 eV on average and up to 0.5, 32 changes of volume by 0.6 Å³ and up to 3.8, with transition metals' the worst, and 18 bindings with a vacancy by 0.07 eV and up to 0.2, and all three heats at saturation were 0.3 to 0.7 eV too high; no compound was checked."}, "notes": ["One atom of Mn took the place of one of Rh or Al in a supercell of 84 atoms that repeats every 11.1 Å, and the atoms were relaxed in the fixed cell. Each of five unlike sites was calculated.", "An element's sites are numbered in the order in which the structure lists them."], "structure": {"cell": {"a": 7.898, "c": 7.838}, "sites": [["Rh", "2c", "1/3", "2/3", 0.25], ["Rh", "6h", 0.8703, 0.7406, 0.25], ["Al", "2a", 0, 0, 0], ["Al", "6h", 0.5282, 0.0564, 0.25], ["Al", "12k", 0.192, 0.384, 0.0596]], "relaxed_in": "r²SCAN", "starting_structure": "a calculated one from the Materials Project"}, "values": {"replaces": "Rh", "site": ["Rh", "6h", 0.8703, 0.7406, 0.25], "heat_of_solution_from_its_element_eV": -0.37, "chemical_potential_of_the_replaced_atom_for_that_heat_from_its_element_eV": -2.72, "heat_of_solution_at_saturation_eV": 0.41, "change_of_volume_Å3_per_solute_atom": -0.9, "solute_moment_μB": 2.4}, "ground_state": {"method": "r²SCAN", "program": "dft", "energy_above_hull_meV_per_atom": 0, "magnetic_order": "none"}, "notes_on_the_results": {"notes": ["Its heat of solution on Rh2 is −0.37 eV, counted from antiferromagnetic δ-Mn (space group Im-3m, lower in r²SCAN than its usual form), so dissolving it gives off heat. That is for the growth of the host that favours the solute most, with a chemical potential, counted from the element at 0 K, of −2.72 eV for Rh, in equilibrium with solid Rh₂Al₉ from the Materials Project. The heat would be −0.01 eV on Rh1, 0.34 eV on Al1, 0.34 eV on Al2 and 0.35 eV on Al3, in the growth that favours each. So those differences needn't be site preferences. The Mn prefers the site of Rh2 to that of Al2 by 0.98 eV where the host is grown poorest in Rh, and the site of Rh2 to that of Al2 by 0.01 eV where it is poorest in Al. At saturation the heat on Rh2 is 0.41 eV, with chemical potentials, counted from the elements at 0 K, of −0.59 eV for Mn and −2.53 eV for Rh, in equilibrium with solid Mn₃Al₅ from Alexandria and solid Mn₃Al₁₀ from the Materials Project. That heat depends on how stable solid Mn₃Al₅ really is, for which only a predicted structure was used. The higher the heat at saturation, the less dissolves.", "With the Mn on Rh2, relaxing moves the nearest atoms: 10 Al by 0.01 Å inwards on average. The Mn ends 0.08 Å off the site, and as nearest neighbours has 10 Al at 2.49 to 2.76 Å and 2 Rh at 2.97 Å. By the cell's stress and the host's bulk modulus, each atom of Mn would shrink the crystal by 0.9 Å³, or 6% of a mean atom's volume. The Mn has a moment of 2.39 μB. A real solute's may fluctuate or be screened, which this calculation can't show, and its size and heat depend on it. The cell has a net moment of 1.99 μB, along the solute's.", "On Rh1 the Mn would change the volume by −1.1 Å³, has a moment of 1.94 μB, and has 9 Al at 2.41 to 2.67 Å. On Al1 it would change the volume by +1.5 Å³, has a moment of 3.65 μB, and has 6 Al at 2.63 Å and 6 Rh at 2.68 Å. On Al2 it would change the volume by +1.0 Å³, has a moment of 4.02 μB, and has 3 Rh at 2.56 to 2.81 Å and 8 Al at 2.85 to 3.05 Å. On Al3 it would change the volume by +1.1 Å³, has a moment of 3.86 μB, and has 4 Rh at 2.51 to 2.87 Å and 7 Al at 2.69 to 2.97 Å.", "No site between the atoms was calculated. Each cell was relaxed again after the Mn had been pushed 0.3 Å off its place, so that no symmetry could hold it. That lowered the cell's energy by 0.03 eV for the lone Mn on Rh1, and the results above are for that form. A lower form may still have been missed. Zero-point motion and the entropy of vibrations are left out."]}, "run_times": {"this_property": ["Choice of a supercell: 2 s on 16 vCPUs (AMD EPYC).", "r²SCAN single point, 15 runs: from 37 s (84 atoms, 3×3×3 k-mesh, spin-polarised) to 12 min (84 atoms, 175 k-points, spin-polarised) on 16 vCPUs (AMD EPYC), summing to 60 min.", "r²SCAN relaxation in a fixed cell, 21 runs (84 atoms, 3×3×3 k-mesh): from 21 s (4 steps) to 6.7 min (spin-polarised, 5 steps) on 16 vCPUs, summing to 53 min.", "Together these used 30 vCPU-hours.", "Its runs, timed or not, include those on the perfect crystal, but not any shared ones behind its elements' energies and its competing phases."]}}